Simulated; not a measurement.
{"formula": "VZn3", "space_group": "P4/mmm", "property": "surface energy and work function", "of": {"face": "(0 0 1)", "terminations": ["VZn, with 2 Zn at 1.85 Å beneath it as cut", "2 Zn, with VZn at 1.85 Å beneath it as cut"]}, "method": {"name": "r²SCAN on a slab", "program": "dft", "known_error": "In our r²SCAN tests on four faces of Fe and Ni, work functions were 0.25 to 1.0 eV too low, and Fe's mean surface energy matched measurement; other magnets' are untested."}, "notes": ["The slab was started in the crystal's magnetic order, and no other was tried at the face.", "The surface stress is rough: in our test on one face of a metal, it went from 0.8 to 1.9 N/m with the mesh and the thickness.", "The moments are sizes, for each element's outermost atoms, however deep those lie. Each is within a sphere whose radius is about 0.4 of its atom's shortest bond, so a change in that bond at the face changes the value by that alone.", "The cut breaks 26.6 V–Zn (2.68 Å) and 26.6 Zn–Zn (2.68 Å) bonds per nm², for the two new faces together.", "The slab's two sides differ, so its energy and stress are their means, and any pair of numbers is in the order of the terminations.", "The slab is bare and stoichiometric. A learned potential (PET-OMat) chose its cut and starting positions, from which r²SCAN relaxed it, with its middle held. A reconstruction may have been missed, and no other thickness was tried.", "The remaining notes are on the crystal's structure and ground state.", "r²SCAN can give a metal moments that are too large, or that the real one lacks, and can choose the wrong order."], "values": {"mean_surface_energy_J_per_m2": 1.57, "work_function_eV": [3.85, 3.84], "mean_tensile_surface_stress_averaged_over_directions_N_per_m": 0.6, "outer_atoms_move_out_from_slab_middle_A": [{"V": -0.06, "Zn": 0.03}, {"Zn": -0.08}], "moment_within_spheres_of_topmost_atoms_μB": [{"V": 2.54}, {"V": 1.52}], "their_moment_within_spheres_in_the_crystal_μB": [{"V": 1.69}, {"V": 1.69}]}, "structure": {"cell": {"a": 3.877, "c": 3.698}, "sites": [["V", "1a", 0, 0, 0], ["Zn", "1c", 0.5, 0.5, 0], ["Zn", "2e", 0, 0.5, 0.5]], "relaxed_in": "r²SCAN", "starting_structure": "a measured one from the Crystallography Open Database", "slab": {"atoms": 24, "thickness_A": 11.1, "surface_cell": {"a": 5.48, "b": 5.48, "gamma": 90.0}}}, "ground_state": {"method": "r²SCAN", "program": "dft", "energy_above_hull_meV_per_atom": 0, "magnetic_order": "antiferromagnetic"}, "notes_on_the_results": {"notes": ["The remaining notes are on the crystal's structure and ground state.", "The crystal's relaxation began in space group Pm-3m with 4 atoms in the primitive cell, and didn't keep that symmetry."]}, "run_times": {"this_property": ["The learned potential PET-OMat, first guess at the structure, which DFT may not use (8 atoms): 11 s on 4 vCPUs (AMD EPYC).", "The learned potential PET-OMat, screening and relaxations of candidate slabs, 3 runs (at most 96 atoms): from 18 s (1 face) to 2.0 min (13 faces) on 16 vCPUs (AMD EPYC), summing to 2.6 min.", "r²SCAN relaxation in a fixed cell, 3 runs (spin-polarised, cell with vacuum): from 23 s (24 atoms, 49 k-points, 4 steps) to 46 s (40 atoms, 28 k-points, 5 steps) on 16 vCPUs (AMD EPYC), summing to 96 s.", "r²SCAN single point, 6 runs (spin-polarised): from 12 s (8 atoms, 1,800 k-points) to 56 s (40 atoms, 60 k-points, cell with vacuum) on 16 vCPUs (AMD EPYC), summing to 3.2 min.", "Together these used 2.0 vCPU-hours.", "These runs were for 3 cuts of its faces together."]}}